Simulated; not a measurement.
{"material": "amorphous Si₀.₇Y₀.₃O₁.₁₃N₀.₄₈ on GaN", "family": "amorphous insulators on GaN and silicon carbide", "design": {"channel": "GaN", "host": "Si", "guest": "Y", "share": 0.3, "nitrogen": 0.3}, "what": "one periodic stack of amorphous Si₀.₇Y₀.₃O₁.₁₃N₀.₄₈ and GaN(0001), with two interfaces", "formula": "Ga120Y14H18N146O57Si33", "method": "Quenched from the melt with the learned potential PET-MAD, and partly relaxed in r²SCAN with the channel's inner planes held. The barriers use this stack's line-up, HSE06 edges for the channel, and dielectric-dependent PBE0 edges for the vibrating glass. The channel is two mirrored halves, whose backs are capped with hydrogen and face each other across a gap.", "check_against_measurements": {"summary": "Barriers for holes were compared with 18 photoemission values from three groups, mostly of simple oxides on GaN. A change of insulator within one group's values was 0.63 eV off, against 1.03 eV for predicting no change, but among the metal oxides alone it was hardly better than predicting no change. Barriers for electrons failed the same check (1.6 eV off, no better than no change), and oxynitrides, the interface's own dipole and the other properties are unchecked.", "properties": {"barrier for holes": {"bar": "missed, with an error in a change of 0.63 eV, where 0.5 was allowed and predicting no change gives 1.03", "least_change_taken_as_resolved": "0.65 eV"}}, "failed": {"barrier for electrons": "an error in a change of 1.63 eV, against a bar of 0.50 and 1.60 for predicting no change"}}, "known_limit": "Against 12 measured cases on GaN and SiC, ten of this method's conduction edges were within about 0.8 eV, as often high as low. MgO's was about 3 eV too low, and that of an oxide of Al and Ti 1.5 eV too high. So a change in the barrier for electrons between insulators was no better than predicting none.", "caveats": ["By our own rule, a cell is partly crystallised if its cations' strongest Bragg peak is over half a perfect crystal's. Glassy ones have 0.15 to 0.4 of it, and some lie between.", "The hybrid's gaps of these glasses can miss those of real films by about 2 eV either way. Silica's is 9.9 eV against a measured 8.9 (Afanas'ev and Stesmans, 2000), and MgO's barriers on GaN are 2.3 eV for holes and 0.1 for electrons, against a measured 1.2 and 2.8 (Supardan and colleagues, 2019)."], "against_photoemission": "This very pair wasn't compared. In the check's SiO₂ on GaN, the barrier for holes is within 0.1 eV of the median of 2 series of measurements (whose values span 1.2 eV). Nitrogen moves the valence edge, and this design may miss by another amount.", "quench_ps": 13.8, "partly_crystallised": false, "strongest_bragg_peak_of_the_cations": 0.174, "barriers_ev": {"electrons": 2.832, "holes": 0.267}, "r2scan_gap_at_one_k_point_ev": 1.43, "largest_force_left_ev_angstrom": 0.115, "structure_from_learned_potential": {"lattice_angstrom": [[9.567, 5.524, 0.0], [-9.567, 5.524, 0.0], [0.0, 0.0, 46.382]], "sites_fractional": [["Ga", 0.9976, 0.4976, 0.6052], ["Ga", 0.17, 0.8376, 0.6039], ["Ga", 0.9992, 1.0, 0.6067], ["Ga", 0.1632, 0.3297, 0.6038], ["Ga", 0.3355, 0.6637, 0.6031], ["Ga", 0.3343, 0.1669, 0.6013], ["Ga", 0.5005, 0.4994, 0.6025], ["Ga", 0.6657, 0.8364, 0.609], ["Ga", 0.5004, 0.9989, 0.6036], ["Ga", 0.6682, 0.3375, 0.6], ["Ga", 0.8397, 0.6699, 0.6048], ["Ga", 0.8288, 0.1691, 0.6084], ["N", 0.1678, 0.6673, 0.5921], ["N", 0.3355, 0.0014, 0.5897], ["N", 0.165, 0.1642, 0.5916], ["N", 0.3327, 0.4956, 0.5901], ["N", 0.4999, 0.832, 0.591], ["N", 0.497, 0.3342, 0.5888], ["N", 0.6682, 0.6685, 0.5933], ["N", 0.8335, 0.0026, 0.5936], ["N", 0.6642, 0.1665, 0.5905], ["N", 0.8375, 0.5044, 0.5896], ["N", 0.0038, 0.8388, 0.5902], ["N", 0.9982, 0.3312, 0.5915], ["Ga", 0.1664, 0.6666, 0.5492], ["Ga", 0.3337, 0.9995, 0.548], ["Ga", 0.1652, 0.1655, 0.5488], ["Ga", 0.3329, 0.4991, 0.5481], ["Ga", 0.5008, 0.8333, 0.549], ["Ga", 0.4994, 0.3336, 0.5472], ["Ga", 0.6678, 0.6683, 0.5496], ["Ga", 0.8333, 0.0006, 0.5505], ["Ga", 0.6669, 0.1658, 0.5486], ["Ga", 0.8351, 0.5019, 0.5482], ["Ga", 0.0007, 0.8348, 0.5487], ["Ga", 0.9988, 0.3325, 0.5493], ["N", 0.0, 0.5, 0.5351], ["N", 0.1667, 0.8333, 0.5351], ["N", 0.0, 0.0, 0.5351], ["N", 0.1667, 0.3333, 0.5351], ["N", 0.3333, 0.6667, 0.5351], ["N", 0.3333, 0.1667, 0.5351], ["N", 0.5, 0.5, 0.5351], ["N", 0.6667, 0.8333, 0.5351], ["N", 0.5, 0.0, 0.5351], ["N", 0.6667, 0.3333, 0.5351], ["N", 0.8333, 0.6667, 0.5351], ["N", 0.8333, 0.1667, 0.5351], ["Ga", 0.0, 0.5, 0.4929], ["Ga", 0.1667, 0.8333, 0.4929], ["Ga", 0.0, 0.0, 0.4929], ["Ga", 0.1667, 0.3333, 0.4929], ["Ga", 0.3333, 0.6667, 0.4929], ["Ga", 0.3333, 0.1667, 0.4929], ["Ga", 0.5, 0.5, 0.4929], ["Ga", 0.6667, 0.8333, 0.4929], ["Ga", 0.5, 0.0, 0.4929], ["Ga", 0.6667, 0.3333, 0.4929], ["Ga", 0.8333, 0.6667, 0.4929], ["Ga", 0.8333, 0.1667, 0.4929], ["N", 0.1667, 0.6667, 0.4791], ["N", 0.3333, 1.0, 0.4791], ["N", 0.1667, 0.1667, 0.4791], ["N", 0.3333, 0.5, 0.4791], ["N", 0.5, 0.8333, 0.4791], ["N", 0.5, 0.3333, 0.4791], ["N", 0.6667, 0.6667, 0.4791], ["N", 0.8333, 1.0, 0.4791], ["N", 0.6667, 0.1667, 0.4791], ["N", 0.8333, 0.5, 0.4791], ["N", 0.0, 0.8333, 0.4791], ["N", 1.0, 0.3333, 0.4791], ["Ga", 0.1667, 0.6667, 0.4369], ["Ga", 0.3333, 1.0, 0.4369], ["Ga", 0.1667, 0.1667, 0.4369], ["Ga", 0.3333, 0.5, 0.4369], ["Ga", 0.5, 0.8333, 0.4369], ["Ga", 0.5, 0.3333, 0.4369], ["Ga", 0.6667, 0.6667, 0.4369], ["Ga", 0.8333, 1.0, 0.4369], ["Ga", 0.6667, 0.1667, 0.4369], ["Ga", 0.8333, 0.5, 0.4369], ["Ga", 0.0, 0.8333, 0.4369], ["Ga", 1.0, 0.3333, 0.4369], ["N", 0.0, 0.5, 0.4231], ["N", 0.1667, 0.8333, 0.4231], ["N", 0.0, 0.0, 0.4231], ["N", 0.1667, 0.3333, 0.4231], ["N", 0.3333, 0.6667, 0.4231], ["N", 0.3333, 0.1667, 0.4231], ["N", 0.5, 0.5, 0.4231], ["N", 0.6667, 0.8333, 0.4231], ["N", 0.5, 0.0, 0.4231], ["N", 0.6667, 0.3333, 0.4231], ["N", 0.8333, 0.6667, 0.4231], ["N", 0.8333, 0.1667, 0.4231], ["Ga", 0.0, 0.5, 0.3809], ["Ga", 0.1667, 0.8333, 0.3809], ["Ga", 0.0, 0.0, 0.3809], ["Ga", 0.1667, 0.3333, 0.3809], ["Ga", 0.3333, 0.6667, 0.3809], ["Ga", 0.3333, 0.1667, 0.3809], ["Ga", 0.5, 0.5, 0.3809], ["Ga", 0.6667, 0.8333, 0.3809], ["Ga", 0.5, 0.0, 0.3809], ["Ga", 0.6667, 0.3333, 0.3809], ["Ga", 0.8333, 0.6667, 0.3809], ["Ga", 0.8333, 0.1667, 0.3809], ["N", 0.1667, 0.6667, 0.3671], ["N", 0.3333, 1.0, 0.3671], ["N", 0.1667, 0.1667, 0.3671], ["N", 0.3333, 0.5, 0.3671], ["N", 0.5, 0.8333, 0.3671], ["N", 0.5, 0.3333, 0.3671], ["N", 0.6667, 0.6667, 0.3671], ["N", 0.8333, 1.0, 0.3671], ["N", 0.6667, 0.1667, 0.3671], ["N", 0.8333, 0.5, 0.3671], ["N", 0.0, 0.8333, 0.3671], ["N", 1.0, 0.3333, 0.3671], ["H", 0.3333, 1.0, 0.3452], ["H", 0.1667, 0.1667, 0.3452], ["H", 0.3333, 0.5, 0.3452], ["H", 0.5, 0.8333, 0.3452], ["H", 0.6667, 0.6667, 0.3452], ["H", 0.6667, 0.1667, 0.3452], ["H", 0.8333, 0.5, 0.3452], ["H", 0.0, 0.8333, 0.3452], ["H", 1.0, 0.3333, 0.3452], ["Ga", 0.9873, 0.4816, 0.9997], ["Ga", 0.1674, 0.8331, 0.0003], ["Ga", 0.0027, 0.0041, 0.9996], ["Ga", 0.1694, 0.3345, 0.0044], ["Ga", 0.3281, 0.6665, 0.0024], ["Ga", 0.3348, 0.168, 0.0014], ["Ga", 0.5011, 0.4998, 0.9991], ["Ga", 0.6637, 0.8329, 0.0014], ["Ga", 0.5085, 0.9983, 0.9961], ["Ga", 0.6623, 0.3315, 0.9994], ["Ga", 0.838, 0.6687, 0.0007], ["Ga", 0.8406, 0.1855, 0.9986], ["N", 0.1541, 0.6584, 0.0135], ["N", 0.34, 0.0001, 0.0121], ["N", 0.1664, 0.1653, 0.0154], ["N", 0.3372, 0.5022, 0.0137], ["N", 0.4984, 0.8318, 0.0145], ["N", 0.5015, 0.336, 0.0148], ["N", 0.6679, 0.668, 0.0139], ["N", 0.8332, 0.0064, 0.0105], ["N", 0.668, 0.169, 0.0131], ["N", 0.83, 0.4973, 0.0132], ["N", 0.0019, 0.8382, 0.0139], ["N", 0.006, 0.3329, 0.0173], ["Ga", 0.1639, 0.665, 0.0558], ["Ga", 0.3353, 0.0001, 0.0551], ["Ga", 0.1666, 0.1658, 0.0569], ["Ga", 0.335, 0.5008, 0.0564], ["Ga", 0.5002, 0.8343, 0.0562], ["Ga", 0.5009, 0.3341, 0.0563], ["Ga", 0.6665, 0.6663, 0.056], ["Ga", 0.8339, 0.0018, 0.0551], ["Ga", 0.6664, 0.1667, 0.0553], ["Ga", 0.8327, 0.4992, 0.0557], ["Ga", 0.0004, 0.8342, 0.056], ["Ga", 0.0002, 0.3333, 0.0578], ["N", 0.0, 0.5, 0.0698], ["N", 0.1667, 0.8333, 0.0698], ["N", 0.0, 0.0, 0.0698], ["N", 0.1667, 0.3333, 0.0698], ["N", 0.3333, 0.6667, 0.0698], ["N", 0.3333, 0.1667, 0.0698], ["N", 0.5, 0.5, 0.0698], ["N", 0.6667, 0.8333, 0.0698], ["N", 0.5, 0.0, 0.0698], ["N", 0.6667, 0.3333, 0.0698], ["N", 0.8333, 0.6667, 0.0698], ["N", 0.8333, 0.1667, 0.0698], ["Ga", 0.0, 0.5, 0.112], ["Ga", 0.1667, 0.8333, 0.112], ["Ga", 0.0, 0.0, 0.112], ["Ga", 0.1667, 0.3333, 0.112], ["Ga", 0.3333, 0.6667, 0.112], ["Ga", 0.3333, 0.1667, 0.112], ["Ga", 0.5, 0.5, 0.112], ["Ga", 0.6667, 0.8333, 0.112], ["Ga", 0.5, 0.0, 0.112], ["Ga", 0.6667, 0.3333, 0.112], ["Ga", 0.8333, 0.6667, 0.112], ["Ga", 0.8333, 0.1667, 0.112], ["N", 0.1667, 0.6667, 0.1258], ["N", 0.3333, 1.0, 0.1258], ["N", 0.1667, 0.1667, 0.1258], ["N", 0.3333, 0.5, 0.1258], ["N", 0.5, 0.8333, 0.1258], ["N", 0.5, 0.3333, 0.1258], ["N", 0.6667, 0.6667, 0.1258], ["N", 0.8333, 1.0, 0.1258], ["N", 0.6667, 0.1667, 0.1258], ["N", 0.8333, 0.5, 0.1258], ["N", 0.0, 0.8333, 0.1258], ["N", 1.0, 0.3333, 0.1258], ["Ga", 0.1667, 0.6667, 0.168], ["Ga", 0.3333, 1.0, 0.168], ["Ga", 0.1667, 0.1667, 0.168], ["Ga", 0.3333, 0.5, 0.168], ["Ga", 0.5, 0.8333, 0.168], ["Ga", 0.5, 0.3333, 0.168], ["Ga", 0.6667, 0.6667, 0.168], ["Ga", 0.8333, 1.0, 0.168], ["Ga", 0.6667, 0.1667, 0.168], ["Ga", 0.8333, 0.5, 0.168], ["Ga", 0.0, 0.8333, 0.168], ["Ga", 1.0, 0.3333, 0.168], ["N", 0.0, 0.5, 0.1818], ["N", 0.1667, 0.8333, 0.1818], ["N", 0.0, 0.0, 0.1818], ["N", 0.1667, 0.3333, 0.1818], ["N", 0.3333, 0.6667, 0.1818], ["N", 0.3333, 0.1667, 0.1818], ["N", 0.5, 0.5, 0.1818], ["N", 0.6667, 0.8333, 0.1818], ["N", 0.5, 0.0, 0.1818], ["N", 0.6667, 0.3333, 0.1818], ["N", 0.8333, 0.6667, 0.1818], ["N", 0.8333, 0.1667, 0.1818], ["Ga", 0.0, 0.5, 0.224], ["Ga", 0.1667, 0.8333, 0.224], ["Ga", 0.0, 0.0, 0.224], ["Ga", 0.1667, 0.3333, 0.224], ["Ga", 0.3333, 0.6667, 0.224], ["Ga", 0.3333, 0.1667, 0.224], ["Ga", 0.5, 0.5, 0.224], ["Ga", 0.6667, 0.8333, 0.224], ["Ga", 0.5, 0.0, 0.224], ["Ga", 0.6667, 0.3333, 0.224], ["Ga", 0.8333, 0.6667, 0.224], ["Ga", 0.8333, 0.1667, 0.224], ["N", 0.1667, 0.6667, 0.2378], ["N", 0.3333, 1.0, 0.2378], ["N", 0.1667, 0.1667, 0.2378], ["N", 0.3333, 0.5, 0.2378], ["N", 0.5, 0.8333, 0.2378], ["N", 0.5, 0.3333, 0.2378], ["N", 0.6667, 0.6667, 0.2378], ["N", 0.8333, 1.0, 0.2378], ["N", 0.6667, 0.1667, 0.2378], ["N", 0.8333, 0.5, 0.2378], ["N", 0.0, 0.8333, 0.2378], ["N", 1.0, 0.3333, 0.2378], ["H", 0.3333, 1.0, 0.2598], ["H", 0.1667, 0.1667, 0.2598], ["H", 0.3333, 0.5, 0.2598], ["H", 0.5, 0.8333, 0.2598], ["H", 0.6667, 0.6667, 0.2598], ["H", 0.6667, 0.1667, 0.2598], ["H", 0.8333, 0.5, 0.2598], ["H", 0.0, 0.8333, 0.2598], ["H", 1.0, 0.3333, 0.2598], ["O", 0.3303, 0.5824, 0.7493], ["Si", 0.399, 0.1412, 0.8966], ["Si", 0.8913, 0.7595, 0.7143], ["N", 0.8747, 0.7849, 0.792], ["O", 0.1157, 0.3765, 0.8743], ["O", 0.4971, 0.9411, 0.7571], ["O", 0.6529, 0.928, 0.7947], ["O", 0.9155, 0.5726, 0.9156], ["O", 0.4644, 0.9843, 0.6437], ["O", 0.0411, 0.563, 0.869], ["O", 0.002, 0.5434, 0.7042], ["N", 0.2071, 0.7558, 0.9101], ["N", 0.8924, 0.3396, 0.8291], ["O", 0.6624, 0.8193, 0.8484], ["N", 0.0442, 0.9329, 0.8403], ["O", 0.0045, 0.5061, 0.7647], ["N", 0.9046, 0.3391, 0.9661], ["O", 0.5157, 0.0905, 0.8951], ["Si", 0.666, 0.6543, 0.9477], ["O", 0.3255, 0.6151, 0.6425], ["Si", 0.8803, 0.6894, 0.9271], ["O", 0.0213, 0.9935, 0.6481], ["O", 0.5262, 0.6887, 0.7084], ["O", 0.8019, 0.1916, 0.6457], ["Si", 0.9274, 0.5196, 0.7354], ["O", 0.5419, 0.6017, 0.8115], ["Si", 0.5136, 0.1702, 0.7068], ["Y", 0.1546, 0.6484, 0.6712], ["Si", 0.7468, 0.2418, 0.849], ["N", 0.265, 0.4728, 0.6918], ["O", 0.8939, 0.7113, 0.6425], ["N", 0.1848, 0.8713, 0.6457], ["Y", 0.5529, 0.3096, 0.8048], ["Si", 0.3428, 0.0117, 0.658], ["Si", 0.7862, 0.6432, 0.7708], ["O", 0.1847, 0.3297, 0.6443], ["Y", 0.0087, 0.2995, 0.7948], ["Si", 0.9686, 0.2507, 0.8834], ["O", 0.8189, 0.2587, 0.882], ["N", 0.3141, 0.1552, 0.8679], ["N", 0.1515, 0.2279, 0.8256], ["Si", 0.1825, 0.1979, 0.9485], ["N", 0.45, 0.7589, 0.9149], ["N", 0.9502, 0.0974, 0.872], ["N", 0.1456, 0.5309, 0.8108], ["Si", 0.6387, 0.0478, 0.774], ["O", 0.6574, 0.3883, 0.6373], ["O", 0.9882, 0.494, 0.6445], ["Si", 0.0127, 0.0748, 0.8405], ["N", 0.3316, 0.224, 0.9631], ["O", 0.4559, 0.4505, 0.6475], ["O", 0.9511, 0.2326, 0.9203], ["N", 0.5259, 0.5002, 0.9565], ["Si", 0.7091, 0.9546, 0.8284], ["O", 0.7359, 0.6533, 0.7001], ["Si", 0.791, 0.2067, 0.727], ["O", 0.6119, 0.3009, 0.9588], ["O", 0.6781, 0.6865, 0.7533], ["Si", 0.0372, 0.3618, 0.944], ["O", 0.7803, 0.67, 0.8443], ["Si", 0.5152, 0.3353, 0.6563], ["Y", 0.5572, 0.9062, 0.6801], ["Si", 0.0639, 0.5926, 0.9028], ["O", 0.1544, 0.8376, 0.9613], ["N", 0.9956, 0.646, 0.8182], ["O", 0.7159, 0.978, 0.9173], ["Si", 0.4886, 0.3339, 0.9474], ["Y", 0.3733, 0.9376, 0.8043], ["O", 0.7967, 0.36, 0.7311], ["Si", 0.3812, 0.295, 0.7397], ["O", 0.7403, 0.695, 0.9144], ["O", 0.5032, 0.5368, 0.8648], ["N", 0.3348, 0.7509, 0.7021], ["N", 0.6405, 0.1207, 0.7071], ["Si", 0.0148, 0.5134, 0.8353], ["O", 0.9227, 0.2392, 0.706], ["Si", 0.6069, 0.6131, 0.7224], ["Y", 0.3824, 0.6435, 0.795], ["Y", 0.1002, 0.2298, 0.6911], ["O", 0.35, 0.3034, 0.775], ["O", 0.0151, 0.8414, 0.9168], ["O", 0.4965, 0.4519, 0.7292], ["Y", 0.4381, 0.8728, 0.8727], ["O", 0.425, 0.8006, 0.8285], ["O", 0.2439, 0.2263, 0.7203], ["Si", 0.2894, 0.677, 0.9306], ["O", 0.7063, 0.486, 0.7823], ["Si", 0.1754, 0.8729, 0.9281], ["O", 0.2867, 0.9155, 0.8493], ["O", 0.3795, 0.1751, 0.643], ["Si", 0.3514, 0.6151, 0.7153], ["N", 0.7997, 0.1359, 0.759], ["O", 0.1512, 0.3271, 0.9616], ["O", 0.5884, 0.1367, 0.7933], ["Si", 0.6187, 0.648, 0.8429], ["O", 0.4569, 0.1961, 0.7392], ["N", 0.8968, 0.6547, 0.7416], ["Y", 0.8047, 0.3477, 0.6724], ["O", 0.3162, 0.6858, 0.9642], ["O", 0.6725, 0.0638, 0.8448], ["Si", 0.9263, 0.7578, 0.8245], ["Si", 0.3153, 0.4755, 0.6577], ["O", 0.1716, 0.2046, 0.9145], ["O", 0.4738, 0.2986, 0.9125], ["Si", 0.0958, 0.6338, 0.7898], ["Si", 0.2314, 0.0254, 0.8433], ["O", 0.0378, 0.0547, 0.9593], ["Y", 0.8693, 0.9552, 0.7669], ["O", 0.0796, 0.1312, 0.7742], ["N", 0.8217, 0.6769, 0.961], ["N", 0.2961, 0.0953, 0.8088], ["Y", 0.2968, 0.3485, 0.8735], ["O", 0.2853, 0.0288, 0.9198], ["O", 0.6403, 0.8477, 0.6467], ["N", 0.5716, 0.3164, 0.6874], ["O", 0.9057, 0.9057, 0.7241], ["N", 0.5712, 0.9968, 0.9585], ["Si", 0.2147, 0.1801, 0.7956], ["Si", 0.0219, 0.8494, 0.6565], ["Y", 0.9245, 0.9957, 0.9138], ["O", 0.0192, 0.8054, 0.6906], ["N", 0.2221, 0.777, 0.7752], ["O", 0.8767, 0.038, 0.8182], ["O", 0.6403, 0.7857, 0.9586], ["N", 0.1308, 0.5139, 0.925], ["Y", 0.6989, 0.1822, 0.929], ["Si", 0.5788, 0.875, 0.9373], ["O", 0.6311, 0.2857, 0.8456], ["Y", 0.3084, 0.8822, 0.7333], ["N", 0.3642, 0.0296, 0.6932]]}, "structure_after_r2scan": {"lattice_angstrom": [[9.567, 5.524, 0.0], [-9.567, 5.524, 0.0], [0.0, 0.0, 46.382]], "sites_fractional": [["Ga", 0.9976, 0.4962, 0.6057], ["Ga", 0.1693, 0.8367, 0.6042], ["Ga", 0.9987, 0.9983, 0.607], ["Ga", 0.1632, 0.3288, 0.6041], ["Ga", 0.3354, 0.663, 0.6035], ["Ga", 0.3347, 0.1661, 0.6017], ["Ga", 0.5004, 0.4985, 0.6032], ["Ga", 0.666, 0.8356, 0.6093], ["Ga", 0.4998, 0.9978, 0.604], ["Ga", 0.668, 0.3366, 0.6005], ["Ga", 0.8389, 0.668, 0.6049], ["Ga", 0.8287, 0.1678, 0.6086], ["N", 0.1679, 0.6666, 0.5921], ["N", 0.3351, 0.0007, 0.5897], ["N", 0.1652, 0.1631, 0.5917], ["N", 0.333, 0.495, 0.5903], ["N", 0.4998, 0.8314, 0.5911], ["N", 0.4968, 0.3337, 0.589], ["N", 0.6678, 0.6674, 0.5933], ["N", 0.8337, 0.0016, 0.5935], ["N", 0.6637, 0.1656, 0.5907], ["N", 0.8375, 0.5031, 0.5897], ["N", 0.0032, 0.8374, 0.5902], ["N", 0.9986, 0.3303, 0.5916], ["Ga", 0.1664, 0.6665, 0.5495], ["Ga", 0.3337, 0.9995, 0.5482], ["Ga", 0.1652, 0.1654, 0.5491], ["Ga", 0.3331, 0.4991, 0.5484], ["Ga", 0.5007, 0.8332, 0.5492], ["Ga", 0.4994, 0.3337, 0.5475], ["Ga", 0.6676, 0.6681, 0.5499], ["Ga", 0.8334, 0.0005, 0.5507], ["Ga", 0.6668, 0.1657, 0.5489], ["Ga", 0.8352, 0.5017, 0.5484], ["Ga", 0.0006, 0.8347, 0.5489], ["Ga", 0.9988, 0.3324, 0.5496], ["N", 0.0, 0.5, 0.5351], ["N", 0.1667, 0.8333, 0.5351], ["N", 0.0, 0.0, 0.5351], ["N", 0.1667, 0.3333, 0.5351], ["N", 0.3333, 0.6667, 0.5351], ["N", 0.3333, 0.1667, 0.5351], ["N", 0.5, 0.5, 0.5351], ["N", 0.6667, 0.8333, 0.5351], ["N", 0.5, 0.0, 0.5351], ["N", 0.6667, 0.3333, 0.5351], ["N", 0.8333, 0.6667, 0.5351], ["N", 0.8333, 0.1667, 0.5351], ["Ga", 0.0, 0.5, 0.4929], ["Ga", 0.1667, 0.8333, 0.4929], ["Ga", 0.0, 0.0, 0.4929], ["Ga", 0.1667, 0.3333, 0.4929], ["Ga", 0.3333, 0.6667, 0.4929], ["Ga", 0.3333, 0.1667, 0.4929], ["Ga", 0.5, 0.5, 0.4929], ["Ga", 0.6667, 0.8333, 0.4929], ["Ga", 0.5, 0.0, 0.4929], ["Ga", 0.6667, 0.3333, 0.4929], ["Ga", 0.8333, 0.6667, 0.4929], ["Ga", 0.8333, 0.1667, 0.4929], ["N", 0.1667, 0.6667, 0.4791], ["N", 0.3333, 1.0, 0.4791], ["N", 0.1667, 0.1667, 0.4791], ["N", 0.3333, 0.5, 0.4791], ["N", 0.5, 0.8333, 0.4791], ["N", 0.5, 0.3333, 0.4791], ["N", 0.6667, 0.6667, 0.4791], ["N", 0.8333, 1.0, 0.4791], ["N", 0.6667, 0.1667, 0.4791], ["N", 0.8333, 0.5, 0.4791], ["N", 0.0, 0.8333, 0.4791], ["N", 1.0, 0.3333, 0.4791], ["Ga", 0.1667, 0.6667, 0.4369], ["Ga", 0.3333, 1.0, 0.4369], ["Ga", 0.1667, 0.1667, 0.4369], ["Ga", 0.3333, 0.5, 0.4369], ["Ga", 0.5, 0.8333, 0.4369], ["Ga", 0.5, 0.3333, 0.4369], ["Ga", 0.6667, 0.6667, 0.4369], ["Ga", 0.8333, 1.0, 0.4369], ["Ga", 0.6667, 0.1667, 0.4369], ["Ga", 0.8333, 0.5, 0.4369], ["Ga", 0.0, 0.8333, 0.4369], ["Ga", 1.0, 0.3333, 0.4369], ["N", 0.0, 0.5, 0.4231], ["N", 0.1667, 0.8333, 0.4231], ["N", 0.0, 0.0, 0.4231], ["N", 0.1667, 0.3333, 0.4231], ["N", 0.3333, 0.6667, 0.4231], ["N", 0.3333, 0.1667, 0.4231], ["N", 0.5, 0.5, 0.4231], ["N", 0.6667, 0.8333, 0.4231], ["N", 0.5, 0.0, 0.4231], ["N", 0.6667, 0.3333, 0.4231], ["N", 0.8333, 0.6667, 0.4231], ["N", 0.8333, 0.1667, 0.4231], ["Ga", 0.0, 0.5, 0.3809], ["Ga", 0.1667, 0.8333, 0.3809], ["Ga", 0.0, 0.0, 0.3809], ["Ga", 0.1667, 0.3333, 0.3809], ["Ga", 0.3333, 0.6667, 0.3809], ["Ga", 0.3333, 0.1667, 0.3809], ["Ga", 0.5, 0.5, 0.3809], ["Ga", 0.6667, 0.8333, 0.3809], ["Ga", 0.5, 0.0, 0.3809], ["Ga", 0.6667, 0.3333, 0.3809], ["Ga", 0.8333, 0.6667, 0.3809], ["Ga", 0.8333, 0.1667, 0.3809], ["N", 0.1667, 0.6667, 0.3671], ["N", 0.3333, 1.0, 0.3671], ["N", 0.1667, 0.1667, 0.3671], ["N", 0.3333, 0.5, 0.3671], ["N", 0.5, 0.8333, 0.3671], ["N", 0.5, 0.3333, 0.3671], ["N", 0.6667, 0.6667, 0.3671], ["N", 0.8333, 1.0, 0.3671], ["N", 0.6667, 0.1667, 0.3671], ["N", 0.8333, 0.5, 0.3671], ["N", 0.0, 0.8333, 0.3671], ["N", 1.0, 0.3333, 0.3671], ["H", 0.3333, 1.0, 0.3452], ["H", 0.1667, 0.1667, 0.3452], ["H", 0.3333, 0.5, 0.3452], ["H", 0.5, 0.8333, 0.3452], ["H", 0.6667, 0.6667, 0.3452], ["H", 0.6667, 0.1667, 0.3452], ["H", 0.8333, 0.5, 0.3452], ["H", 0.0, 0.8333, 0.3452], ["H", 1.0, 0.3333, 0.3452], ["Ga", 0.9868, 0.4813, 0.9992], ["Ga", 0.1673, 0.8331, 0.0], ["Ga", 0.0024, 0.0036, 0.9994], ["Ga", 0.1682, 0.3339, 0.0041], ["Ga", 0.3277, 0.6665, 0.002], ["Ga", 0.334, 0.1681, 0.0013], ["Ga", 0.5013, 0.4998, 0.9989], ["Ga", 0.6632, 0.8329, 0.001], ["Ga", 0.5085, 0.9982, 0.9959], ["Ga", 0.6615, 0.331, 0.9993], ["Ga", 0.8375, 0.6688, 0.0004], ["Ga", 0.8396, 0.1856, 0.9982], ["N", 0.154, 0.6587, 0.0134], ["N", 0.3395, 0.0002, 0.0121], ["N", 0.1656, 0.1653, 0.0153], ["N", 0.3366, 0.5019, 0.0134], ["N", 0.4982, 0.8313, 0.0144], ["N", 0.501, 0.336, 0.0148], ["N", 0.6675, 0.6681, 0.0139], ["N", 0.833, 0.0061, 0.0105], ["N", 0.6679, 0.1694, 0.0132], ["N", 0.8296, 0.4972, 0.0131], ["N", 0.0018, 0.8381, 0.0138], ["N", 0.0056, 0.3327, 0.0173], ["Ga", 0.1636, 0.665, 0.0556], ["Ga", 0.3353, 0.0, 0.0549], ["Ga", 0.1664, 0.1659, 0.0568], ["Ga", 0.3349, 0.5008, 0.0561], ["Ga", 0.5001, 0.8342, 0.056], ["Ga", 0.5009, 0.3342, 0.0562], ["Ga", 0.6665, 0.6665, 0.0558], ["Ga", 0.8338, 0.002, 0.0548], ["Ga", 0.6664, 0.1668, 0.0551], ["Ga", 0.8326, 0.4991, 0.0555], ["Ga", 0.0004, 0.8342, 0.0558], ["Ga", 0.0001, 0.3333, 0.0577], ["N", 0.0, 0.5, 0.0698], ["N", 0.1667, 0.8333, 0.0698], ["N", 0.0, 0.0, 0.0698], ["N", 0.1667, 0.3333, 0.0698], ["N", 0.3333, 0.6667, 0.0698], ["N", 0.3333, 0.1667, 0.0698], ["N", 0.5, 0.5, 0.0698], ["N", 0.6667, 0.8333, 0.0698], ["N", 0.5, 0.0, 0.0698], ["N", 0.6667, 0.3333, 0.0698], ["N", 0.8333, 0.6667, 0.0698], ["N", 0.8333, 0.1667, 0.0698], ["Ga", 0.0, 0.5, 0.112], ["Ga", 0.1667, 0.8333, 0.112], ["Ga", 0.0, 0.0, 0.112], ["Ga", 0.1667, 0.3333, 0.112], ["Ga", 0.3333, 0.6667, 0.112], ["Ga", 0.3333, 0.1667, 0.112], ["Ga", 0.5, 0.5, 0.112], ["Ga", 0.6667, 0.8333, 0.112], ["Ga", 0.5, 0.0, 0.112], ["Ga", 0.6667, 0.3333, 0.112], ["Ga", 0.8333, 0.6667, 0.112], ["Ga", 0.8333, 0.1667, 0.112], ["N", 0.1667, 0.6667, 0.1258], ["N", 0.3333, 1.0, 0.1258], ["N", 0.1667, 0.1667, 0.1258], ["N", 0.3333, 0.5, 0.1258], ["N", 0.5, 0.8333, 0.1258], ["N", 0.5, 0.3333, 0.1258], ["N", 0.6667, 0.6667, 0.1258], ["N", 0.8333, 1.0, 0.1258], ["N", 0.6667, 0.1667, 0.1258], ["N", 0.8333, 0.5, 0.1258], ["N", 0.0, 0.8333, 0.1258], ["N", 1.0, 0.3333, 0.1258], ["Ga", 0.1667, 0.6667, 0.168], ["Ga", 0.3333, 1.0, 0.168], ["Ga", 0.1667, 0.1667, 0.168], ["Ga", 0.3333, 0.5, 0.168], ["Ga", 0.5, 0.8333, 0.168], ["Ga", 0.5, 0.3333, 0.168], ["Ga", 0.6667, 0.6667, 0.168], ["Ga", 0.8333, 1.0, 0.168], ["Ga", 0.6667, 0.1667, 0.168], ["Ga", 0.8333, 0.5, 0.168], ["Ga", 0.0, 0.8333, 0.168], ["Ga", 1.0, 0.3333, 0.168], ["N", 0.0, 0.5, 0.1818], ["N", 0.1667, 0.8333, 0.1818], ["N", 0.0, 0.0, 0.1818], ["N", 0.1667, 0.3333, 0.1818], ["N", 0.3333, 0.6667, 0.1818], ["N", 0.3333, 0.1667, 0.1818], ["N", 0.5, 0.5, 0.1818], ["N", 0.6667, 0.8333, 0.1818], ["N", 0.5, 0.0, 0.1818], ["N", 0.6667, 0.3333, 0.1818], ["N", 0.8333, 0.6667, 0.1818], ["N", 0.8333, 0.1667, 0.1818], ["Ga", 0.0, 0.5, 0.224], ["Ga", 0.1667, 0.8333, 0.224], ["Ga", 0.0, 0.0, 0.224], ["Ga", 0.1667, 0.3333, 0.224], ["Ga", 0.3333, 0.6667, 0.224], ["Ga", 0.3333, 0.1667, 0.224], ["Ga", 0.5, 0.5, 0.224], ["Ga", 0.6667, 0.8333, 0.224], ["Ga", 0.5, 0.0, 0.224], ["Ga", 0.6667, 0.3333, 0.224], ["Ga", 0.8333, 0.6667, 0.224], ["Ga", 0.8333, 0.1667, 0.224], ["N", 0.1667, 0.6667, 0.2378], ["N", 0.3333, 1.0, 0.2378], ["N", 0.1667, 0.1667, 0.2378], ["N", 0.3333, 0.5, 0.2378], ["N", 0.5, 0.8333, 0.2378], ["N", 0.5, 0.3333, 0.2378], ["N", 0.6667, 0.6667, 0.2378], ["N", 0.8333, 1.0, 0.2378], ["N", 0.6667, 0.1667, 0.2378], ["N", 0.8333, 0.5, 0.2378], ["N", 0.0, 0.8333, 0.2378], ["N", 1.0, 0.3333, 0.2378], ["H", 0.3333, 1.0, 0.2598], ["H", 0.1667, 0.1667, 0.2598], ["H", 0.3333, 0.5, 0.2598], ["H", 0.5, 0.8333, 0.2598], ["H", 0.6667, 0.6667, 0.2598], ["H", 0.6667, 0.1667, 0.2598], ["H", 0.8333, 0.5, 0.2598], ["H", 0.0, 0.8333, 0.2598], ["H", 1.0, 0.3333, 0.2598], ["O", 0.3259, 0.5767, 0.7493], ["Si", 0.398, 0.1395, 0.8964], ["Si", 0.8884, 0.7551, 0.7145], ["N", 0.8712, 0.7808, 0.7924], ["O", 0.1156, 0.3765, 0.8745], ["O", 0.4919, 0.9333, 0.7579], ["O", 0.6514, 0.9221, 0.795], ["O", 0.9126, 0.5694, 0.9161], ["O", 0.4614, 0.9806, 0.6437], ["O", 0.0353, 0.5591, 0.8693], ["O", 0.9954, 0.536, 0.7043], ["N", 0.2034, 0.7539, 0.9104], ["N", 0.8921, 0.3357, 0.8292], ["O", 0.6608, 0.8179, 0.8491], ["N", 0.0437, 0.9318, 0.8407], ["O", 0.0007, 0.5012, 0.7648], ["N", 0.9046, 0.3389, 0.9662], ["O", 0.515, 0.089, 0.8953], ["Si", 0.6636, 0.653, 0.9472], ["O", 0.3245, 0.6143, 0.6427], ["Si", 0.8772, 0.6873, 0.9268], ["O", 0.0167, 0.9897, 0.6481], ["O", 0.5225, 0.685, 0.7087], ["O", 0.8002, 0.1886, 0.6458], ["Si", 0.922, 0.5136, 0.7358], ["O", 0.5419, 0.6006, 0.8124], ["Si", 0.5103, 0.167, 0.707], ["Y", 0.1494, 0.6467, 0.672], ["Si", 0.746, 0.2386, 0.8488], ["N", 0.2631, 0.4706, 0.692], ["O", 0.8928, 0.7079, 0.6425], ["N", 0.1826, 0.8708, 0.6458], ["Y", 0.551, 0.3031, 0.8047], ["Si", 0.3411, 0.0096, 0.6582], ["Si", 0.7825, 0.6394, 0.7711], ["O", 0.1836, 0.3288, 0.6445], ["Y", 0.0077, 0.2987, 0.7945], ["Si", 0.9677, 0.2507, 0.8831], ["O", 0.817, 0.2567, 0.882], ["N", 0.314, 0.1539, 0.8678], ["N", 0.1516, 0.2266, 0.8258], ["Si", 0.1805, 0.196, 0.9483], ["N", 0.4489, 0.7597, 0.9149], ["N", 0.9496, 0.0973, 0.872], ["N", 0.1434, 0.5292, 0.8109], ["Si", 0.6351, 0.0404, 0.7743], ["O", 0.6569, 0.3879, 0.6375], ["O", 0.9873, 0.4905, 0.6446], ["Si", 0.0128, 0.0738, 0.8406], ["N", 0.3299, 0.2231, 0.9632], ["O", 0.4541, 0.4483, 0.6477], ["O", 0.9494, 0.232, 0.9201], ["N", 0.5249, 0.4986, 0.9565], ["Si", 0.7089, 0.9517, 0.8285], ["O", 0.7329, 0.652, 0.7001], ["Si", 0.7854, 0.2009, 0.7273], ["O", 0.6103, 0.2994, 0.9592], ["O", 0.6751, 0.684, 0.7535], ["Si", 0.0357, 0.3609, 0.9437], ["O", 0.78, 0.6703, 0.8452], ["Si", 0.5155, 0.3341, 0.6568], ["Y", 0.5537, 0.901, 0.6803], ["Si", 0.0613, 0.5907, 0.9029], ["O", 0.1514, 0.8411, 0.9613], ["N", 0.992, 0.642, 0.8184], ["O", 0.7155, 0.9773, 0.9173], ["Si", 0.4869, 0.3318, 0.9473], ["Y", 0.3677, 0.9306, 0.804], ["O", 0.7913, 0.3539, 0.7317], ["Si", 0.3793, 0.2933, 0.7401], ["O", 0.7367, 0.6919, 0.914], ["O", 0.5032, 0.537, 0.8659], ["N", 0.3306, 0.7472, 0.7023], ["N", 0.6352, 0.1152, 0.7074], ["Si", 0.0125, 0.5106, 0.8354], ["O", 0.9185, 0.2362, 0.7062], ["Si", 0.6041, 0.6104, 0.7226], ["Y", 0.3828, 0.638, 0.795], ["Y", 0.0982, 0.2293, 0.6916], ["O", 0.3486, 0.3029, 0.7753], ["O", 0.0121, 0.8389, 0.9164], ["O", 0.4951, 0.449, 0.7293], ["Y", 0.4426, 0.8736, 0.8718], ["O", 0.4221, 0.7951, 0.8281], ["O", 0.2412, 0.2252, 0.7208], ["Si", 0.2882, 0.6777, 0.9303], ["O", 0.702, 0.4823, 0.7826], ["Si", 0.173, 0.8721, 0.9278], ["O", 0.2886, 0.9154, 0.8495], ["O", 0.3802, 0.1739, 0.6431], ["Si", 0.3482, 0.6124, 0.7155], ["N", 0.7955, 0.1292, 0.759], ["O", 0.1485, 0.3247, 0.9616], ["O", 0.5863, 0.1297, 0.7939], ["Si", 0.6184, 0.6466, 0.8436], ["O", 0.4533, 0.1931, 0.7394], ["N", 0.8913, 0.6484, 0.7416], ["Y", 0.8045, 0.3442, 0.6731], ["O", 0.3131, 0.69, 0.9642], ["O", 0.6718, 0.0605, 0.845], ["Si", 0.9247, 0.7554, 0.8248], ["Si", 0.3135, 0.4747, 0.6581], ["O", 0.1699, 0.2037, 0.9144], ["O", 0.474, 0.2963, 0.9127], ["Si", 0.092, 0.6303, 0.7898], ["Si", 0.2313, 0.0237, 0.8434], ["O", 0.0361, 0.0532, 0.9593], ["Y", 0.869, 0.952, 0.7674], ["O", 0.0784, 0.1293, 0.7746], ["N", 0.8195, 0.6773, 0.9608], ["N", 0.2952, 0.0931, 0.8088], ["Y", 0.296, 0.3472, 0.8725], ["O", 0.2838, 0.0282, 0.9198], ["O", 0.64, 0.8438, 0.6469], ["N", 0.5716, 0.314, 0.6877], ["O", 0.9068, 0.9024, 0.7247], ["N", 0.5756, 0.9979, 0.9589], ["Si", 0.2142, 0.1785, 0.7958], ["Si", 0.0191, 0.8466, 0.6566], ["Y", 0.9235, 0.9937, 0.913], ["O", 0.0156, 0.8002, 0.6906], ["N", 0.2142, 0.7747, 0.7748], ["O", 0.8761, 0.036, 0.8184], ["O", 0.6379, 0.7837, 0.9586], ["N", 0.1302, 0.513, 0.9251], ["Y", 0.6974, 0.1811, 0.9284], ["Si", 0.5781, 0.8746, 0.9371], ["O", 0.6299, 0.2819, 0.8456], ["Y", 0.3044, 0.8795, 0.7336], ["N", 0.3608, 0.0273, 0.6933]]}, "definitions": "The barrier for holes is the channel's valence edge less the insulator's, and that for electrons is the insulator's conduction edge less the channel's. By our own rule, the glass's valence edge passes over one filled level for every 20 anions, which in oxides usually puts it 0.2 to 0.7 eV under the highest, and with nitrogen can put it further. Its conduction edge passes over up to as many empty levels that are spread over fewer than ten atoms.", "run_times": ["r²SCAN and HSE06 on the channel's crystal (4 atoms): 11 s on 16 vCPUs (Intel Xeon).", "melt, quench and vibrations of the glass with PET-MAD, 6 runs (115 atoms): 2,592 to 3,062 s each on 4 vCPUs (AMD EPYC).", "r²SCAN relaxation of the glass in the DFT code, 6 runs (115 atoms): 196 to 542 s each on 16 vCPUs (Intel Xeon).", "levels of the glass in the DFT code, once with HSE06 and twice with dielectric-dependent PBE0, 6 runs (115 atoms): 278 to 469 s each on 16 vCPUs (Intel Xeon).", "melt and quench of the insulator on the channel with PET-MAD, 10 runs (298 atoms): 813 to 1,959 s each on 16 vCPUs (AMD EPYC, Intel Xeon).", "r²SCAN relaxation of the stack in the DFT code, 10 runs (388 atoms): 328 to 979 s each on 16 vCPUs (Intel Xeon)."]}